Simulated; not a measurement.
{"formula": "C17H16O2S", "space_group": "P-1", "property": "electric field gradients and quadrupole couplings", "method": {"name": "r²SCAN+rVV10", "program": "dft", "known_error": "In our tests on 74 crystals, 83 quadrupole couplings of various elements lay typically 10% from the measured ones, and within 25% four times in five, though small ones can be far off."}, "notes": ["The gradients are for atoms at rest. Vzz is the tensor's principal value of largest size. A coupling is the size of eQVzz/h, for the isotope's tabulated quadrupole moment Q (Stone, IAEA, INDC(NDS)-0833, 2021). A site's number counts its element's sites in the structure's order.", "Our tests had no ²H. Where water or a CH₃, NH₃ or NH₄ group turns, a measured coupling is an average, and can be far smaller.", "The remaining notes are on the crystal's structure and ground state.", "In a crystal of molecules, the gap in r²SCAN+rVV10 was typically 35 to 45% narrower than by G₀W₀ in our tests."], "caution": "Some of these results are doubtful; see the notes after them.", "structure": {"cell": {"a": 7.583, "b": 8.841, "c": 10.833, "alpha": 107.89, "beta": 104.08, "gamma": 95.67}, "sites": [["C", "2i", 0.0189, 0.0307, 0.3544], ["C", "2i", 0.0051, 0.8232, 0.6644], ["C", "2i", 0.1259, 0.3972, 0.6897], ["C", "2i", 0.1454, 0.2963, 0.3596], ["C", "2i", 0.1975, 0.0048, 0.3996], ["C", "2i", 0.2126, 0.9323, 0.0246], ["C", "2i", 0.2079, 0.5402, 0.8141], ["C", "2i", 0.2385, 0.3882, 0.9844], ["C", "2i", 0.2522, 0.6995, 0.8307], ["C", "2i", 0.2543, 0.5259, 0.9481], ["C", "2i", 0.296, 0.4073, 0.121], ["C", "2i", 0.3228, 0.2681, 0.4025], ["C", "2i", 0.3269, 0.6799, 0.0463], ["C", "2i", 0.3279, 0.8047, 0.9784], ["C", "2i", 0.3489, 0.123, 0.4229], ["C", "2i", 0.3673, 0.5608, 0.219], ["C", "2i", 0.3841, 0.6987, 0.1826], ["H", "2i", 0.0876, 0.4281, 0.5986], ["H", "2i", 0.0704, 0.8739, 1.0062], ["H", "2i", 0.1012, 0.0594, 0.6646], ["H", "2i", 0.0032, 0.3315, 0.6998], ["H", "2i", 0.1249, 0.4101, 0.3458], ["H", "2i", 0.1844, 0.2689, 0.908], ["H", "2i", 0.2175, 0.8919, 0.416], ["H", "2i", 0.2246, 0.3151, 0.6783], ["H", "2i", 0.2106, 1.0166, 0.9689], ["H", "2i", 0.2716, 1.0005, 0.1325], ["H", "2i", 0.2871, 0.3021, 0.1521], ["H", "2i", 0.4129, 0.5731, 0.3253], ["H", "2i", 0.4424, 0.3577, 0.4189], ["H", "2i", 0.4431, 0.8174, 0.2585], ["H", "2i", 0.4704, 0.8662, 0.9992], ["H", "2i", 0.4886, 0.1022, 0.4543], ["O", "2i", 0.2472, 0.6638, 0.5813], ["O", "2i", 0.3594, 0.937, 0.7584], ["S", "2i", 0.2328, 0.7827, 0.7035]], "relaxed_in": "r²SCAN+rVV10", "starting_structure": "a measured one from the Crystallography Open Database"}, "values": {"sites": {"C1": {"Vzz_1e21_V_per_m2": 3.05, "asymmetry": 0.17}, "C2": {"Vzz_1e21_V_per_m2": -2.16, "asymmetry": 0.33}, "C3": {"Vzz_1e21_V_per_m2": -0.93, "asymmetry": 0.96}, "C4": {"Vzz_1e21_V_per_m2": 3.07, "asymmetry": 0.17}, "C5": {"Vzz_1e21_V_per_m2": 2.91, "asymmetry": 0.13}, "C6": {"Vzz_1e21_V_per_m2": 1.14, "asymmetry": 0.3}, "C7": {"Vzz_1e21_V_per_m2": 3.79, "asymmetry": 0.13}, "C8": {"Vzz_1e21_V_per_m2": 2.78, "asymmetry": 0.19}, "C9": {"Vzz_1e21_V_per_m2": -1.52, "asymmetry": 0.83}, "C10": {"Vzz_1e21_V_per_m2": 2.52, "asymmetry": 0.45}, "C11": {"Vzz_1e21_V_per_m2": 2.84, "asymmetry": 0.08}, "C12": {"Vzz_1e21_V_per_m2": 3.13, "asymmetry": 0.03}, "C13": {"Vzz_1e21_V_per_m2": 3.01, "asymmetry": 0.37}, "C14": {"Vzz_1e21_V_per_m2": 0.97, "asymmetry": 0.84}, "C15": {"Vzz_1e21_V_per_m2": 3.31, "asymmetry": 0.07}, "C16": {"Vzz_1e21_V_per_m2": 2.91, "asymmetry": 0.14}, "C17": {"Vzz_1e21_V_per_m2": 2.78, "asymmetry": 0.04}, "H1": {"Vzz_1e21_V_per_m2": 2.83, "asymmetry": 0.04, "isotope": "2H", "quadrupole_coupling_size_MHz": 0.196, "highest_NQR_line_MHz": 0.149}, "H2": {"Vzz_1e21_V_per_m2": 2.81, "asymmetry": 0.03, "isotope": "2H", "quadrupole_coupling_size_MHz": 0.194, "highest_NQR_line_MHz": 0.147}, "H3": {"Vzz_1e21_V_per_m2": 2.87, "asymmetry": 0.05, "isotope": "2H", "quadrupole_coupling_size_MHz": 0.199, "highest_NQR_line_MHz": 0.151}, "H4": {"Vzz_1e21_V_per_m2": 2.78, "asymmetry": 0.03, "isotope": "2H", "quadrupole_coupling_size_MHz": 0.192, "highest_NQR_line_MHz": 0.145}, "H5": {"Vzz_1e21_V_per_m2": 2.86, "asymmetry": 0.08, "isotope": "2H", "quadrupole_coupling_size_MHz": 0.197, "highest_NQR_line_MHz": 0.152}, "H6": {"Vzz_1e21_V_per_m2": 2.88, "asymmetry": 0.07, "isotope": "2H", "quadrupole_coupling_size_MHz": 0.199, "highest_NQR_line_MHz": 0.153}, "H7": {"Vzz_1e21_V_per_m2": 2.85, "asymmetry": 0.07, "isotope": "2H", "quadrupole_coupling_size_MHz": 0.197, "highest_NQR_line_MHz": 0.151}, "H8": {"Vzz_1e21_V_per_m2": 2.76, "asymmetry": 0.02, "isotope": "2H", "quadrupole_coupling_size_MHz": 0.191, "highest_NQR_line_MHz": 0.144}, "H9": {"Vzz_1e21_V_per_m2": 2.8, "asymmetry": 0.03, "isotope": "2H", "quadrupole_coupling_size_MHz": 0.194, "highest_NQR_line_MHz": 0.146}, "H10": {"Vzz_1e21_V_per_m2": 2.78, "asymmetry": 0.03, "isotope": "2H", "quadrupole_coupling_size_MHz": 0.192, "highest_NQR_line_MHz": 0.146}, "H11": {"Vzz_1e21_V_per_m2": 2.88, "asymmetry": 0.07, "isotope": "2H", "quadrupole_coupling_size_MHz": 0.199, "highest_NQR_line_MHz": 0.153}, "H12": {"Vzz_1e21_V_per_m2": 2.88, "asymmetry": 0.07, "isotope": "2H", "quadrupole_coupling_size_MHz": 0.199, "highest_NQR_line_MHz": 0.153}, "H13": {"Vzz_1e21_V_per_m2": 2.84, "asymmetry": 0.05, "isotope": "2H", "quadrupole_coupling_size_MHz": 0.196, "highest_NQR_line_MHz": 0.149}, "H14": {"Vzz_1e21_V_per_m2": 2.86, "asymmetry": 0.06, "isotope": "2H", "quadrupole_coupling_size_MHz": 0.198, "highest_NQR_line_MHz": 0.151}, "H15": {"Vzz_1e21_V_per_m2": 2.7, "asymmetry": 0.01, "isotope": "2H", "quadrupole_coupling_size_MHz": 0.186, "highest_NQR_line_MHz": 0.14}, "H16": {"Vzz_1e21_V_per_m2": 2.91, "asymmetry": 0.06, "isotope": "2H", "quadrupole_coupling_size_MHz": 0.201, "highest_NQR_line_MHz": 0.154}, "O1": {"Vzz_1e21_V_per_m2": 12.1, "asymmetry": 0.21, "Vzz_axis": "towards a neighbouring S", "isotope": "17O", "quadrupole_coupling_size_MHz": 7.46, "highest_NQR_line_MHz": 2.22}, "O2": {"Vzz_1e21_V_per_m2": 12.0, "asymmetry": 0.14, "Vzz_axis": "towards a neighbouring S", "isotope": "17O", "quadrupole_coupling_size_MHz": 7.42, "highest_NQR_line_MHz": 2.22}, "S": {"Vzz_1e21_V_per_m2": -1.23, "asymmetry": 0.14, "isotope": "33S", "quadrupole_coupling_size_MHz": 2.06, "highest_NQR_line_MHz": 1.04}}}, "ground_state": {"method": "r²SCAN+rVV10", "program": "dft", "energy_above_hull_meV_per_atom": 178, "magnetic_order": "none"}, "notes_on_the_results": {"notes": ["By Löwdin's projections, O1's p orbital along the axis of Vzz holds 1.45 electrons, and the two across it 1.76 each on average; O2's p orbital along the axis of Vzz holds 1.45 electrons, and the two across it 1.76 each on average. These counts move charge from anions to cations, so they compare only between sites with like neighbours, and to about 0.03 electron. In our tests such counts followed large changes of a gradient, but not always those of about 10%.", "Where the asymmetry is near 1, Vzz's sign and axis say little.", "The remaining notes are on the crystal's structure and ground state.", "Its volume ends 8% smaller than in the measured structure from which it began. The calculation leaves out thermal and zero-point expansion."]}, "run_times": {"this_property": ["r²SCAN+rVV10 single point with electric field gradients (72 atoms, 80 k-points): 22 s on 16 vCPUs (AMD EPYC).", "r²SCAN+rVV10 single point (72 atoms, 80 k-points): 54 s on 16 vCPUs (AMD EPYC).", "Together these used 20 vCPU-minutes."]}}